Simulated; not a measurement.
{"formula": "TeSeO", "space_group": "P2_1/m", "property": "phonon spectrum", "method": {"name": "harmonic phonons by finite displacements in r²SCAN+rVV10", "program": "Our DFT code for the forces and phonopy 4.13 for the interpolation, with our own scripts for the force constants and sums", "known_error": "In our tests of r²SCAN, 11 of 136 crystals with a measured structure had an imaginary mode, and in 7 crystals whose lowest mode was at 20i to 73i cm⁻¹, VASP's lay within 9 cm⁻¹ of it."}, "notes": ["The force constants are from frozen waves at 8 distinct wavevectors, on a superlattice that is at least 7 Å across.", "The LO–TO splitting is from Born charges and ε∞ found by perturbation theory in our DFT code with r²SCAN.", "The optical frequencies at Γ are without the shift of the longitudinal modes.", "The zone's boundary is listed only where a wave doubles the cell.", "The dispersion's lines are in the reciprocal axes of the conventional cell, and run from Γ up to the wave that doubles the primitive cell. A point with * is interpolated, which is least sure for the lowest branches, and can make a real mode imaginary. At ζ = 0 the longitudinal modes have their shift for that direction. On a superlattice under 10 Å across, a low mode with * can be off by half or more, as one was in our test of HfVGe.", "A negative frequency is an imaginary one.", "Wavevectors q are in the reciprocal axes of the conventional cell.", "The values leave out spin–orbit coupling.", "The remaining notes are on the crystal's structure and ground state.", "The gap in r²SCAN+rVV10 is typically 20 to 30% too narrow, by our tests."], "caution": "Some of these results are doubtful; see the notes after them.", "values": {"has_imaginary_modes": true, "most_imaginary_frequency_cm-1": -36, "most_imaginary_at": "Γ", "highest_frequency_cm-1": 675, "optical_frequencies_at_gamma_cm-1": [-36, -27, 58, 98, 108, 162, 193, 203, 224, 251, 314, 318, 402, 608, 614], "highest_longitudinal_frequency_at_gamma_cm-1": 675, "frequencies_at_zone_boundary_cm-1": {"q = (0, 0, 1/2)": [-35, 15, 30, 38, 38, 88, 97, 106, 147, 197, 204, 231, 251, 313, 347, 402, 614, 672], "q = (1/2, 0, 0)": [-33, 17, 45, 67, 69, 84, 101, 113, 158, 202, 216, 233, 242, 309, 346, 398, 604, 618], "q = (1/2, 0, 1/2)": [-29, -20, 34, 52, 67, 91, 99, 104, 162, 205, 216, 235, 240, 310, 345, 398, 604, 607], "q = (0, 1/2, 1/2)": [24, 24, 90, 90, 110, 110, 126, 126, 162, 162, 203, 203, 279, 279, 367, 367, 595, 595], "q = (1/2, 1/2, 0)": [32, 32, 83, 83, 111, 111, 122, 122, 170, 170, 191, 191, 258, 258, 366, 366, 599, 599], "q = (0, 1/2, 0)": [33, 33, 86, 86, 114, 114, 123, 123, 166, 166, 200, 200, 274, 274, 365, 365, 594, 594], "q = (1/2, 1/2, 1/2)": [33, 33, 90, 90, 103, 103, 117, 117, 173, 173, 192, 192, 256, 256, 362, 362, 596, 596]}, "dispersion_cm-1": {"(ζ, 0, 0)": {"ζ = 0": [-36, -27, 0, 0, 0, 58, 98, 108, 162, 193, 203, 230, 251, 314, 350, 402, 608, 614], "ζ = 1/8*": [-32, -18, 16, 25, 36, 60, 96, 107, 162, 194, 204, 230, 250, 313, 349, 402, 607, 616], "ζ = 1/4*": [-32, -1, 31, 47, 64, 76, 91, 105, 161, 198, 209, 231, 247, 312, 348, 400, 605, 618], "ζ = 3/8*": [-32, 14, 41, 62, 68, 85, 102, 103, 160, 201, 214, 232, 243, 310, 347, 399, 605, 618], "ζ = 1/2": [-33, 17, 45, 67, 69, 84, 101, 113, 158, 202, 216, 233, 242, 309, 346, 398, 604, 618]}, "(0, ζ, 0)": {"ζ = 0": [-27, 0, 0, 0, 58, 98, 108, 162, 191, 193, 224, 251, 314, 318, 323, 402, 608, 614], "ζ = 1/8*": [-5, 26, 43, 59, 65, 100, 106, 166, 184, 187, 219, 236, 304, 306, 343, 399, 602, 613], "ζ = 1/4*": [28, 48, 55, 94, 96, 104, 113, 159, 173, 176, 208, 216, 283, 296, 359, 388, 593, 607], "ζ = 3/8*": [36, 39, 76, 94, 104, 120, 124, 132, 166, 174, 199, 204, 270, 286, 363, 374, 590, 601], "ζ = 1/2": [33, 33, 86, 86, 114, 114, 123, 123, 166, 166, 200, 200, 274, 274, 365, 365, 594, 594]}, "(0, 0, ζ)": {"ζ = 0": [-36, -27, 0, 0, 0, 58, 104, 108, 162, 193, 203, 231, 251, 314, 349, 402, 614, 672], "ζ = 1/8*": [-29, -21, 6, 13, 19, 57, 103, 108, 160, 194, 203, 231, 251, 314, 348, 402, 614, 672], "ζ = 1/4*": [-32, 4, 14, 25, 52, 53, 101, 107, 156, 195, 204, 231, 251, 314, 348, 402, 614, 672], "ζ = 3/8*": [-34, 13, 23, 33, 45, 78, 98, 106, 150, 197, 204, 231, 251, 313, 347, 402, 614, 672], "ζ = 1/2": [-35, 15, 30, 38, 38, 88, 97, 106, 147, 197, 204, 231, 251, 313, 347, 402, 614, 672]}}, "density_of_states": {"bin_width_cm-1": 40, "percent_of_modes": [9, 9, 19, 6, 13, 9, 7, 4, 5, 4, 2, 0, 0, 0, 4, 7, 0], "percent_imaginary": 1.0}, "mean_frequency_cm-1": null, "zero_point_energy_meV_per_atom": null, "vibrational_entropy_J_per_K_mol_atoms": null, "isochoric_heat_capacity_J_per_K_mol_atoms": null}, "structure": {"cell": {"a": 4.264, "b": 3.704, "c": 7.868, "beta": 96.28}, "sites": [["Te", "2e", 0.0633, 0.25, 0.3232], ["Se", "2e", 0.2778, 0.25, 0.8499], ["O", "2e", 0.7828, 0.25, 0.4998]], "relaxed_in": "r²SCAN+rVV10", "starting_structure": "a calculated one from the Alexandria database"}, "ground_state": {"method": "r²SCAN+rVV10", "program": "our DFT code", "energy_above_hull_meV_per_atom": 82, "magnetic_order": "none"}, "notes_on_the_results": {"notes": ["There are imaginary modes at 4 of the 8 wavevectors that were calculated. The lowest calculated mode is 36i cm⁻¹ at Γ. It has 43% of its kinetic energy on O, 36% on Te and 21% on Se, and moves the atoms mostly along b. O moves furthest. So the crystal would distort at 0 K, unless zero-point motion prevents it. Heat can make such a structure stable, which harmonic phonons can't show.", "The sums over the modes don't count as values, since they need every mode to be real. With every imaginary mode, which is 1.0% of all, taken as a real one of the same size, the sums over the zone give a mean frequency of 217 cm⁻¹, a zero-point energy of 40.4 meV per atom, and at 298 K an entropy of 33.8 and a heat capacity of 22.0 J/(K·mol of atoms). The lowest gap in the spectrum runs from 407 to 590 cm⁻¹."]}, "run_times": {"this_property": ["Our DFT code, r²SCAN+rVV10 single point, 13 runs (6 atoms, 192 k-points): 15 to 20 s each on 4 vCPUs (AMD EPYC), summing to 4.0 min.", "Our DFT code, r²SCAN+rVV10 single point, 38 runs (12 atoms, 96 k-points): 10 to 24 s each on 16 vCPUs (AMD EPYC), summing to 8.9 min.", "Our DFT code, r²SCAN DFPT permittivity and Born charges with their ground state (6 atoms, 140 k-points, 400-point k-mesh for the density and further k-points of its own for the field's response): 34 s on 16 vCPUs (AMD EPYC).", "phonopy, phonon spectrum and thermal properties from given force constants (6 atoms): 2 s on 4 vCPUs (Intel Xeon).", "phonopy, phonon density of states from given force constants (6 atoms): 2 s on 4 vCPUs (Intel Xeon).", "phonopy, phonon dispersion from given force constants (6 atoms): 2 s on 4 vCPUs (Intel Xeon).", "Together these used 2.8 vCPU-hours."]}}